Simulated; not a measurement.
{"formula": "Mg2CrRh9", "space_group": "P4/mmm", "property": "magnetocrystalline anisotropy and orbital moments", "method": {"name": "r²SCAN with spin–orbit coupling, in the projected form, by second variation, summed by tetrahedra", "program": "dft", "known_error": "On 20 ferromagnetic metals in our tests, given their measured structures and orders, it had the measured easy direction for 16 and the anisotropy constant within a factor of two for 10, but another order can reverse its sign. r²SCAN has no unique form for spins that can tilt. On 60 random magnets with small cells, in the DFT code but with smearing, older PAW data and coarser k-meshes, the spin–orbit part in its multicollinear form, which we trust less, differed from the projected form's by a median of 21%, and had the other sign for 6. In the projected form, second variation came within 10% of self-consistent runs for 56 of the 58 of those that had both."}, "notes": ["In the calculated order, spins are opposed in all of the Cr–Cr pairs at 3.81 Å and in none at 5.39 Å. The real crystal's pattern can be another.", "The anisotropy is for 0 K, and includes the dipolar energy. We haven't tested the orbital moments against measurements.", "The remaining notes are on the crystal's structure and ground state.", "r²SCAN puts the magnetic metals Cr, Fe and Co too low in energy beside many of their compounds, so one that has been made can seem unstable, most of all where that element is among its competing phases.", "r²SCAN can give a metal moments that are too large, or that the real one lacks, and can choose the wrong order."], "values": {"anisotropy_constant_MJ_per_m3": 0.08, "anisotropy_energy_meV_per_magnetic_atom": 0.083, "easy_axis": "c", "direction_is_clear_of_the_k_point_error": false, "orbital_moments_μB": {"spins along c": {"Cr": 0.021}, "spins along a": {"Cr": 0.015}}}, "structure": {"cell": {"a": 3.813, "c": 11.533}, "sites": [["Mg", "2g", 0, 0, 0.3324], ["Cr", "1a", 0, 0, 0], ["Rh", "1c", 0.5, 0.5, 0], ["Rh", "2e", 0, 0.5, 0.5], ["Rh", "2h", 0.5, 0.5, 0.3299], ["Rh", "4i", 0, 0.5, 0.1602]], "relaxed_in": "r²SCAN", "starting_structure": "a calculated one from the Alexandria database"}, "ground_state": {"method": "r²SCAN", "program": "dft", "energy_above_hull_meV_per_atom": 42, "magnetic_order": "antiferromagnetic"}, "notes_on_the_results": {"notes": ["Spin–orbit coupling is added to the collinear state by second variation. In r²SCAN the spin moments within atomic spheres are Cr ±2.60 μB.", "The easy axis comes out as c. Spins at right angles to it, along a, cost 0.083 meV per magnetic atom more, so K = 0.080 MJ/m³, to within about 0.073 from the k-points and how they are summed. K is too near its error, so which direction is easier isn't settled.", "In meV per magnetic atom, the energy along a less that along c is made of +0.119 from spin–orbit coupling in second variation with smearing, −0.049 from removing the smearing and +0.013 from the dipolar fields between the atoms (without a sample's shape). Half the change in each element's spin–orbit energy is Mg +0.000, Cr −0.047, Rh +0.142. That splits what two elements cause together equally between them, and would add up to the first part if second order were exact.", "Orbital moments are means over a site's atoms, projected on orthogonalised (Löwdin) atomic orbitals, in second variation, and positive where parallel to the atom's spin.", "The dipolar part is summed over the spin density of the run without spin–orbit coupling. It leaves out each atom's field on itself, taking an atom to be all the points that lie nearest to it. With touching spheres as the atoms, it would be +0.012 meV per magnetic atom, in place of +0.013.", "In its projected form, r²SCAN sees the spin density only along the direction that is being tested, so a tilt of the spins away from that direction has no exchange field.", "The finest k-mesh has 1,024 points. The directions' energies are summed on it by tetrahedra, which have no smearing but converge more slowly with the k-mesh. The density, the spin and orbital moments and the elements' shares have a Gaussian smearing of 0.1 eV. The PAW data and the cutoff, of 528 eV, are the defaults of the DFT code."]}, "run_times": {"this_property": ["r²SCAN single point (24 atoms, 128 k-points, spin-polarised): 32 s on 8 vCPUs (Intel Xeon).", "NumPy and SciPy, dipolar sum over the spin density: 15 s on 8 vCPUs (Intel Xeon).", "r²SCAN single point with force-theorem magnetic anisotropy, continued from the converged state, 2 runs (24 atoms, 128 k-points, spin-polarised): 2.0 min and 6.8 min (1,024-point k-mesh for the non-self-consistent bands) on 8 vCPUs (Intel Xeon).", "Together these used 77 vCPU-minutes."]}}